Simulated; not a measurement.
{"formula": "TeSe", "space_group": "I4/mmm", "property": "surface energy and work function", "of": {"face": "(0 0 1)", "termination": "Se, with Te at 0.19 Å beneath it as cut"}, "method": {"name": "r²SCAN+rVV10 on a slab", "program": "dft", "known_error": "In our r²SCAN tests, work functions were 0.2 eV too low on average and up to 0.7 (37 faces of 16 crystals), and five elements' mean surface energies within 21% of measurement; compounds' are untested."}, "notes": ["The surface stress is rough: in our test on one face of a metal, it went from 0.8 to 1.9 N/m with the mesh and the thickness.", "The cut breaks 11.9 Te–Se (3.27 Å) bonds per nm², for the two new faces together.", "The slab is bare and stoichiometric. A learned potential (PET-OMat) chose its cut and starting positions, from which r²SCAN+rVV10 relaxed it. A reconstruction may have been missed, and no other thickness was tried.", "The values leave out spin–orbit coupling."], "caution": "Some of these results are doubtful; see the notes after them.", "structure": {"cell": {"a": 4.1, "c": 12.959}, "sites": [["Te", "4e", 0, 0, 0.1166], ["Se", "4e", 0, 0, 0.3687]], "relaxed_in": "r²SCAN+rVV10", "starting_structure": "a calculated one from the Alexandria database", "slab": {"atoms": 8, "thickness_A": 13.0, "surface_cell": {"a": 4.1, "b": 4.1, "gamma": 90.0}}}, "values": {"surface_energy_J_per_m2": 0.26, "work_function_eV": 5.15, "tensile_surface_stress_averaged_over_directions_N_per_m": 0.2, "outer_atoms_move_out_from_slab_middle_A": {"Se": -0.07}}, "ground_state": {"method": "r²SCAN+rVV10", "program": "dft", "energy_above_hull_meV_per_atom": 88, "magnetic_order": "none"}, "notes_on_the_results": {"notes": ["The atoms of so soft a crystal can stay where the learned potential left them, with forces under the limit, so the outer atoms' moves are unsure.", "The remaining notes are on the crystal's structure and ground state.", "Another structure of this formula, one from the Materials Project in space group P1, whose strongest bonds, judged by their lengths, form chains, lies 86 meV per atom below the crystal."]}, "run_times": {"this_property": ["The learned potential PET-OMat, first guess at the structure, which DFT may not use (4 atoms): 6 s on 4 vCPUs (Intel Xeon).", "The learned potential PET-OMat, screening and relaxations of candidate slabs, 3 runs (at most 112 atoms): from 21 s (1 face) to 3.5 min (13 faces) on 16 vCPUs (AMD EPYC), summing to 4.5 min.", "r²SCAN+rVV10 relaxation in a fixed cell, 4 runs (cell with vacuum): from 5 s (8 atoms, 81 k-points, 4 steps) to 64 s (24 atoms, 42 k-points, 8 steps) on 16 vCPUs (AMD EPYC), summing to 2.4 min.", "r²SCAN+rVV10 single point, 3 runs (cell with vacuum): from 27 s (20 atoms, 100 k-points) to 2.0 min (24 atoms, 80 k-points) on 16 vCPUs, summing to 3.0 min.", "r²SCAN+rVV10 single point, 4 runs: from 30 s (8 atoms, 196 k-points, cell with vacuum) to 2.4 min (4 atoms, 2,000 k-points) on 4 vCPUs (Intel Xeon), summing to 4.8 min.", "Together these used 2.9 vCPU-hours.", "These runs were for 4 cuts of its faces together."]}}